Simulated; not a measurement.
{"formula": "Sm2Fe15Al2", "space_group": "R-3m", "property": "orbital make-up of the electronic states", "method": {"name": "r²SCAN, with Löwdin's projections of the states", "program": "our DFT code", "known_error": "In our tests on 61 crystals, our DFT code and VASP agreed within 0.05 eV on a centre and 1 point on a share nine times in ten, but another choice of orbitals often changes a share by 10 to 60% of itself, and typically moves a centre by 0.1 eV, or by 0.3 for an early metal's d and 0.7 for a metal's p."}, "notes": ["Our DFT code projects the states on free atoms' orbitals, made orthogonal by Löwdin's method, and our own script averages over energy, so counts and shares are approximate.", "A shell's centre is the mean energy of the middle 80% of its filled states, over all its element's atoms, and its marks are the means around their 10% and 90% points. Its count includes its share of the bonds, so a formally empty shell has one too.", "Energies are from the Fermi level, and states are counted down to −12 eV, or −17 for Sm 5d and Al 3p. A shell may have gaps between its marks, so its centre is a mean and needn't be a level. Weight in a distant band can pull a mark far out, and the centre too.", "Densities of states are of both spins, and are converged to about 5%, except beside narrow peaks and in dips. Those at the Fermi level are averaged over about 0.1 eV, so beside a steep edge they take in its tail.", "The rest of the states lies in shells that aren't named, such as most elements' outer s, or in no orbital, as between the atoms. Most metals' empty p shells aren't projected on, so their neighbours' counts and shares take in part of that weight.", "The d shell of Sm is wide enough to take in part of the neighbours' states, so its weight in the filled states and at the Fermi level can be too high.", "The remaining notes are on the crystal's structure and ground state.", "Sm is calculated as trivalent, with its 4f electrons held in the core, so their moment and levels are left out. Its PAW file is pslibrary's, regenerated with an added f projector that was set by agreement with VASP.", "r²SCAN puts the magnetic metals Cr, Fe and Co too low in energy beside many of their compounds, so one that has been made can seem unstable, most of all where that element is among its competing phases.", "r²SCAN can give a metal moments that are too large, or that the real one lacks, and can choose the wrong order."], "values": {"filled_shells": {"Sm 5d": {"electrons_per_atom": 2.5, "centre_eV": -2.16, "lower_mark_eV": -4.6, "upper_mark_eV": -0.4}, "Fe 3d": {"electrons_per_atom": 6.7, "centre_eV": -2.44, "lower_mark_eV": -4.3, "upper_mark_eV": -0.7}, "Al 3p": {"electrons_per_atom": 2.6, "centre_eV": -3.75, "lower_mark_eV": -6.5, "upper_mark_eV": -0.9}}, "states_at_the_fermi_level_per_eV_per_atom": 0.68, "mean_states_per_eV_per_atom_in_ranges_from_the_fermi_level": {"−1.5 to 0 eV": 1.25, "−0.3 to 0 eV": 0.78, "0 to 0.3 eV": 0.56, "0 to 1.5 eV": 0.7}, "shares_at_the_fermi_level_percent": {"Fe 3d": 70, "Sm 5d": 8, "Al 3p": 4, "the rest": 18}, "states_at_the_fermi_level_per_eV_per_atom_of_its_element": {"Sm 5d": 0.5, "Fe 3d": 0.6, "Al 3p": 0.28}}, "structure": {"cell": {"a": 8.627, "c": 12.576}, "sites": [["Sm", "6c", 0, 0, 0.3472], ["Fe", "9d", 0.5, 0, 0.5], ["Fe", "18f", 0.2922, 0, 0], ["Fe", "18h", 0.1662, 0.8338, 0.1762], ["Al", "6c", 0, 0, 0.1028]], "relaxed_in": "r²SCAN", "starting_structure": "a calculated one from the Materials Project"}, "ground_state": {"method": "r²SCAN", "program": "our DFT code", "energy_above_hull_meV_per_atom": 82, "magnetic_order_without_4f_moments": "ferromagnetic"}, "notes_on_the_results": {"notes": ["Within 1.5 eV of the Fermi level the density of states, per eV and atom and averaged over about 0.1 eV, is highest (1.64) at −1.40 eV. Within 1.5 eV of the Fermi level it is lowest (0.53) at +0.20 eV."]}, "run_times": {"this_property": ["Our DFT code, r²SCAN single point with density of states (19 atoms, 6×6×6 k-mesh, 10×10×10 k-mesh for the density of states, spin-polarised): 93 s on 16 vCPUs (AMD EPYC)."]}}